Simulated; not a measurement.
{"property": "charge levels of a point defect", "host": "rock-salt MgO", "formula": "MgO", "space_group": "Fm-3m", "defect": "F on a site of O", "symbol": "F_O", "method": "The defects' values and the gaps are calculated by DFT, and not measured. The main ones are the hybrid HSE06's, with PBE0's and r²SCAN's beside them where those were obtained. The program is the DFT code, a plane-wave PAW code, at 420 eV, with one mean-value k-point in each supercell. In every functional the cell is held at r²SCAN's lattice, and the host's sites and the distances between them are r²SCAN's. At each charge r²SCAN relaxed many starts in the small cell (sites, bonds made or broken, spins and random moves), and the best of those in the main cell. HSE06 then relaxed the best few at the charges that might be stable, with further starts where a carrier might settle on one atom. PBE0, whose gap is wider, relaxed HSE06's lowest states again. Charged cells have Kumagai and Oba's correction (Phys. Rev. B 89, 195205), by our own code, with the static permittivity. Band edges are the perfect crystal's in the same functional, a hybrid's from a coarse mesh plus r²SCAN's change to a fine one, and they aren't shifted to the measured gap. As a check of the size, r²SCAN's lowest structures were relaxed again in the large cell. There is no spin–orbit coupling, dispersion term or vibrational energy. Each run's spin is collinear and fixed. Open shells with no net spin were tried only on dangling bonds in a covalent crystal, or where some moments had turned over by themselves. Holes on separate anions were mostly tried only with parallel spins, so their net spin is undecided.", "known_error": "Against 60 measured levels of pairs, most of them in Si and none a deep one in an oxide, this method's HSE06 missed by 0.09 eV on average and by at most 0.42, so close levels or spins may be in the wrong order, and 14 of the 60 came out metastable or at or beyond a band's edge. Against 18 measured binding energies HSE06 missed by 0.21 eV on average and by at most 0.74, nearly always binding too strongly. Other functionals' values weren't checked against measurements. Levels in wide-gap oxides and nitrides are probably less sure, since they move with the share of exact exchange. The large cell moved about 95% of r²SCAN's levels and bindings by 0.09 eV or less, though it tends to move a layered host's further. Searching 61 defects again, with three times the random moves, found a lower state in HSE06 for 5 of them, by 0.2 to 0.5 eV, and at 7 of 183 stable charges.", "definitions": "Each charge has the lowest sites, shape and spin that were found for it, so a level may join states on unlike sites. Levels are thermodynamic. Stable charges, structures and unlabelled values are HSE06's. A level at or just beyond an edge is of a localised state, and may lie inside the real gap, above all where HSE06's is too narrow. Another functional's values are for the same charges, from its own valence band, and may lie outside its own gap. They're left out where no such state was obtained in it, or its lowest isn't counted. A state isn't counted if a carrier has over 30% of its weight spread on the far half of the atoms, so shallow, hydrogen-like levels are missing, and such a donor or acceptor shows as charged across the gap. Nor is one in which the host breaks down at an extreme charge, by joining its anions with more holes than the parts bring or by further atoms leaving their sites, though most that have a milder charge's shape do count, as do most pairs with v_O at +2. Such states weren't searched in full. A state's energy is its cell's less the perfect cell's, with its electrons exchanged at the valence band's top and no reservoir for its atoms. Its nearest atoms are in Å from its middle. An atom's moment is the spin in its share of the cell, which can be a neighbour's dangling bond's. A small v is a vacancy.", "notes_with_values_in_HSE06_unless_they_name_another_method": [], "band_gap_eV": {"HSE06": 6.54, "PBE0": 7.28, "r2SCAN": 5.68}, "stable_charges_in_HSE06": [1], "charge_transition_levels": [], "levels_at_or_just_beyond_an_edge_in_HSE06": [{"transition": "(+1/-1)", "above_valence_band_eV": {"HSE06": 6.85, "PBE0": 7.25, "r2SCAN": 6.15, "r2SCAN_in_the_large_cell": 6.15}, "below_conduction_band_in_HSE06_eV": -0.31, "below_conduction_band_in_PBE0_eV": 0.03}], "states": [{"method": "HSE06", "charge": 1, "stable_for_fermi_levels_eV": [0.0, 6.54], "net_spin_μB": 0, "structure": "One F lies on a 6-fold site of O, with 6 Mg at 2.21 Å.", "energy_eV": {"HSE06": -244.095}, "of_which_Kumagai_Oba_correction_eV": 0.191, "nearest_atoms": ["F 0.00 0.00 0.00", "Mg 0.00 0.00 2.21", "Mg -2.21 0.00 0.00", "Mg 2.21 0.00 0.00", "Mg 0.00 0.00 -2.21", "Mg 0.00 -2.21 0.00", "Mg 0.00 2.21 0.00", "O 2.08 0.00 2.08", "O -2.08 0.00 2.08", "O 2.08 0.00 -2.08", "O -2.08 0.00 -2.08", "O 0.00 -2.08 2.08", "O 0.00 2.08 2.08", "O -2.08 -2.08 0.00", "O 2.08 -2.08 0.00", "O -2.08 2.08 0.00", "O 2.08 2.08 0.00", "O 0.00 -2.08 -2.08", "O 0.00 2.08 -2.08"]}, {"method": "HSE06", "charge": -1, "stable_for_fermi_levels_eV": null, "net_spin_μB": 0, "structure": "One F lies 0.80 Å from a 6-fold site of O, with 3 Mg at 1.88 to 1.89 Å.", "energy_eV": {"HSE06": -230.389}, "of_which_Kumagai_Oba_correction_eV": 0.163}], "search": {"charges_tried": [-1, 0, 1], "r2SCAN_relaxations_in_the_small_cell": 149, "r2SCAN_relaxations_in_the_main_cell": 9, "HSE06_relaxations": 3}, "host_crystal": {"lattice": "relaxed in r²SCAN", "primitive_cell_Å": ["2.1022 -2.1022 0.0000", "-2.1022 0.0000 -2.1022", "2.1022 2.1022 0.0000"], "atoms_Å": ["Mg 0.0000 0.0000 0.0000", "O 2.1022 0.0000 0.0000"], "static_permittivity_in_r2SCAN_xx_yy_zz": [9.8, 9.8, 9.8], "supercells": {"small": {"atoms": 78, "nearest_image_Å": 9.9}, "main": {"atoms": 160, "nearest_image_Å": 12.6, "matrix": [[1, 4, 5], [-1, -2, 3], [3, -2, -1]], "k_point": [0.23, -0.23, -0.25]}, "large": {"atoms": 350, "nearest_image_Å": 16}}}, "run_times": ["search of many r²SCAN relaxations, four at a time, in the small cell, 3 runs (78 atoms): 364 to 665 s each on 16 vCPUs (AMD EPYC).", "r²SCAN relaxation, in the main cell, 10 runs: 43 to 201 s each on 8 vCPUs (AMD EPYC).", "HSE06 band edges, in the primitive cell (2 atoms): 10 s on 32 vCPUs (AMD EPYC).", "r²SCAN band edges, in the primitive cell, 2 runs (2 atoms): 6 to 21 s each on 32 vCPUs (AMD EPYC).", "HSE06 relaxation, in the main cell, 4 runs: 5 to 14 s each on one H100.", "r²SCAN relaxation, in the large cell, 3 runs: 5 to 6 s each on one H100.", "PBE0 relaxation, in the main cell, 3 runs: 5 to 6 s each on one H100.", "PBE0 band edges, in the primitive cell (2 atoms): 7 s on 32 vCPUs (AMD EPYC)."]}